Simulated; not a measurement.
{"formula": "CaLaMgSn", "space_group": "F-43m", "property": "plasma frequency and Fermi velocity", "method": {"name": "r²SCAN", "program": "The DFT code and BoltzTraP2 26.3.1", "known_error": "In our tests on 28 metals, its plasma frequencies missed the measured ones by 13% in the median and were mostly too high, most of all in the magnets Fe and FeSn, at 1.7 and 2.6 times the measured."}, "notes": ["BoltzTraP2 interpolated the bands from 72 irreducible k-points. The sums over the Fermi surface are at 300 K, without spin–orbit coupling. The plasma frequency is Drude's, unscreened. All electrons are taken to have one mean free path λ, which isn't calculated. Correlations that make electrons heavier are left out."], "values": {"plasma_frequency_eV": 3.72, "rms_fermi_velocity_1e5_m_per_s": 4.38, "resistivity_times_mean_free_path_1e-16_ohm_m2": 16.5}, "structure": {"cell": {"a": 7.79}, "sites": [["Ca", "4a", 0, 0, 0], ["La", "4b", 0.5, 0.5, 0.5], ["Mg", "4c", 0.25, 0.25, 0.25], ["Sn", "4d", 0.75, 0.75, 0.75]], "relaxed_in": "r²SCAN", "starting_structure": "a calculated one from the Alexandria database"}, "ground_state": {"method": "r²SCAN", "program": "dft", "energy_above_hull_meV_per_atom": 134, "magnetic_order": "none"}, "notes_on_the_results": {"notes": ["On their own k-mesh, these sums have 0.81 states per eV and atom at the Fermi level."]}, "run_times": {"this_property": ["r²SCAN single point with band energies, 3 runs (4 atoms, 7×7×7 k-mesh): from 10 s (bands at 72 k-points) to 33 s (bands at 320 k-points) on 4 vCPUs (Intel Xeon), summing to 56 s.", "BoltzTraP2, band interpolation and Boltzmann transport, 2 runs (4 atoms, 4 bands): 6 s (72 irreducible k-points) and 9 s (35 irreducible k-points) on 4 vCPUs (AMD EPYC).", "Together these used 4.7 vCPU-minutes."]}}